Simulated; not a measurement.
{"formula": "ZrNi", "space_group": "Cmcm", "property": "relaxed structure and ground state", "method": {"name": "PBE+D3", "program": "dft", "in_general": "The crystal is relaxed with density functional theory in a plane-wave PAW code, using PBE+D3, with spin. That is PBE, a GGA functional, with the D3(BJ) correction for dispersion forces. DFT starts from a learned potential's guess (PET-MAD or PET-OMat) where that lies near the starting structure, and from the starting structure too where the guess goes far. A few collinear magnetic orders are tried wherever a moment survives, and the relaxation keeps the starting symmetry unless such an order lowers it. All this is at 0 K, for perfectly ordered crystals, without zero-point energy, spin–orbit coupling or a Hubbard U."}, "values": {"volume_Å3_per_atom": 16.22, "density_g_per_cm3": 7.67, "formation_energy_eV_per_atom": -0.476, "band_gap_eV": 0.0, "magnetic_order": "none"}, "structure": {"cell": {"a": 3.251, "b": 9.88, "c": 4.041}, "sites": [["Zr", "4c", 0, 0.1397, 0.25], ["Ni", "4c", 0, 0.4164, 0.25]], "relaxed_in": "PBE+D3", "starting_structure": "a measured one from the Crystallography Open Database", "before_relaxation": {"space_group": "Cmcm", "cell": {"a": 3.268, "b": 9.937, "c": 4.101}, "sites": [["Zr", "4c", 0, 0.1391, 0.25], ["Ni", "4c", 0, 0.4183, 0.25]]}}, "measured": ["Measured at an unlisted temperature: a = 3.268 Å, b = 9.937 Å and c = 4.101 Å (Kirkpatrick et al., Acta Crystallographica 15, 252, 1962; COD 2310219). The relaxed volume is 2.5% smaller. In the measured cell, the relaxed fractional coordinates put every atom within 0.02 Å of its measured place."], "notes_on_the_results": {"notes": ["Relaxed ZrNi: space group Cmcm, 4 atoms in the primitive cell, 16.22 Å³ per atom, 7.67 g/cm³", "Neighbours: Zr has 7 Ni (4 at 2.65, 1 at 2.73 and 2 at 2.74 Å) and 8 Zr (2 at 3.25, 4 at 3.39 and 2 at 3.42 Å). Ni has 2 Ni at 2.61 Å and 7 Zr (4 at 2.65, 1 at 2.73 and 2 at 2.74 Å).", "Formation energy: −0.476 eV per atom, from hcp Zr (space group P6_3/mmc) and ferromagnetic fcc Ni (space group Fm-3m).", "Magnetism: no moments. No lower state came from starting with parallel or opposed spins.", "Band gap (PBE+D3): none, so it is a metal. The density of states at the Fermi level, averaged over about 0.1 eV, is 0.63 per eV per atom."]}, "run_times": {"this_calculation": ["PBE+D3 single point, 10 runs: from 2 s (4 atoms, 540 k-points, light settings) to 28 s (8 atoms, 240 k-points, spin-polarised, light settings) on 4 vCPUs, summing to 1.9 min.", "PBE+D3 single point (8 atoms, 270 k-points, spin-polarised, light settings): 8 s on 16 vCPUs (AMD EPYC).", "PBE+D3 relaxation (4 atoms, 576 k-points, 6 steps): 14 s on 4 vCPUs (AMD EPYC).", "PBE+D3 relaxation (4 atoms, 3,300 k-points, 7 steps): 34 s on 16 vCPUs (AMD EPYC).", "PBE+D3 single point with band energies (4 atoms, 672 k-points, bands at 509 k-points): 6 s on 4 vCPUs (AMD EPYC).", "s-dftd3, D3 dispersion energies at several volumes (4 atoms): 1 s on 4 vCPUs (Intel Xeon).", "Together these used 20 vCPU-minutes."]}}